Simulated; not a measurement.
{"formula": "Ni2HfGeO6", "space_group": "R3", "property": "band gap", "method": {"name": "HSE06, without phonons or spin–orbit coupling, but for the values that name the coupling", "program": "dft", "known_error": "In our tests on 44 magnetic insulators of 3d metals, HSE06 missed the measured gap, mostly an edge of absorption, by 0.7 eV on average, and was usually too wide."}, "notes": ["The least direct gap is taken within one spin.", "HSE06's band edges were sought on its k-mesh, at points where the ground state's bands lie at or near their edges, and where its own levels pointed to a narrower gap. So a place that symmetry doesn't fix is usually taken from those bands, and is only rough.", "Excitations within a partly filled d shell can absorb light far below this gap.", "That is with the moments along c, and is only an estimate, since a magnet's band edges may be other states in the two methods.", "Coordinates of k are in the reciprocal axes of the conventional cell.", "The remaining notes are on the crystal's structure and ground state.", "r²SCAN+U can choose the wrong magnetic order, or give one to a crystal that really has none."], "structure": {"cell": {"a": 5.088, "c": 13.811}, "sites": [["Ni", "3a", 0, 0, 0], ["Ni", "3a", 0, 0, 0.4951], ["Hf", "3a", 0, 0, 0.2031], ["Ge", "3a", 0, 0, 0.6987], ["O", "9b", 0.0331, 0.335, 0.7646], ["O", "9b", 0.0464, 0.6756, 0.272]], "relaxed_in": "r²SCAN+U (U = 2.4 eV on Ni)", "starting_structure": "a calculated one from the Alexandria database"}, "values": {"band_gap_eV": 5.06, "gap_type": "indirect", "valence_top_at": "near k = (0, 0, 0.15)", "conduction_bottom_at": "zone-boundary point k = (0, 0.5, 1)", "least_direct_gap_eV": 5.13, "least_direct_gap_at": "near k = (0.27, 0.16, 0.52)", "band_gap_with_spin_orbit_eV": 5.05, "sizes_of_the_largest_moments_within_atomic_spheres_μB": {"Ni": 1.69}}, "ground_state": {"method": "r²SCAN+U", "program": "dft", "energy_above_hull_meV_per_atom": 88, "band_gap_eV": 3.83, "band_gap_with_spin_orbit_eV": 3.82, "magnetic_order": "ferrimagnetic"}, "notes_on_the_results": {"notes": ["Both edges belong to the spin of the positive moments.", "The gap with spin–orbit coupling is HSE06's, less the 0.01 eV that the coupling takes from the gap in r²SCAN+U on this structure.", "The remaining notes are on the crystal's structure and ground state.", "Its opposed Ni moments are equal, as in an antiferromagnet, and it counts as ferrimagnetic only because no symmetry relates their sites."]}, "run_times": {"this_property": ["HSE06 single point with band energies (10 atoms, 4×4×4 k-mesh, bands at 3 k-points, spin-polarised): 32 s on 16 vCPUs (AMD EPYC)."]}}